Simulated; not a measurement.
{"formula": "Ba2NpCmO6", "space_group": "C2/m", "property": "relaxed structure and formation energy", "method": {"name": "r²SCAN+U (U = 1 eV on Np)", "program": "dft", "known_error": "On 18 oxides and halides of Np and Pu in our tests, each left out of the fit of its elements' energies, it missed measured formation enthalpies by 0.04 eV per atom on average, but, partly against estimated enthalpies, it put some halides 0.05 to 0.27 too low."}, "notes": ["DFT took every step of the relaxation. No distortion of lower symmetry was looked for, except any that an order of spins or orbitals brings, so the crystal may be unstable against one.", "The values with spin–orbit coupling rest on a further run, with no atom moved and the spins started along c. All the others leave it out.", "The hull is built from a list of measured and predicted phases of these elements, in the same method. Most of those were relaxed by a learned potential and then loosely by DFT, which in a few left the potential's cell as it was.", "The energies of the metals with a U, and of O₂, F₂ and Cl₂, each have a shift that is fitted to measured formation enthalpies.", "The density takes Cm's mass number as 247.", "A label such as O1 counts that element's sites, in the structure's order.", "Nearly all the compounds of Cm from which the hull is built are copies of like elements' compounds, so a missing competing phase is likelier than usual.", "The moments on neptunium are the spins alone, without the orbital moment, which opposes the spin and is usually as large or larger. The real moments on neptunium, and their order, may be quite different, or they may vanish.", "The formation energy isn't corrected for spin–orbit coupling.", "In our tests on NpO₂ and PuO₂, the gap in r²SCAN+U was 0.9 to 1.4 eV too narrow (against the measured gaps in McCleskey et al., J. Appl. Phys. 113, 013515, 2013).", "With spin–orbit coupling a gap in r²SCAN+U is usually too narrow, so it needn't be nearer the real one than the gap without.", "r²SCAN+U can choose the wrong magnetic order, or give one to a crystal that really has none."], "caution": "Some of these results are doubtful; see the notes after them.", "structure": {"cell": {"a": 10.749, "b": 6.192, "c": 6.268, "beta": 125.58}, "sites": [["Ba", "4i", 0.2494, 0, 0.7394], ["Np", "2a", 0, 0, 0], ["Cm", "2d", 0, 0.5, 0.5], ["O", "4i", 0.2387, 0, 0.1579], ["O", "8j", 0.0472, 0.2409, 0.2875]], "relaxed_in": "r²SCAN+U (U = 1 eV on Np)", "before_relaxation": {"source": "a guess, made by putting other elements into another crystal's structure, with its cell estimated from like compounds, by learned potentials and a fit to DFT's volumes", "space_group": "Fm-3m", "cell": {"a": 8.815}, "sites": [["Ba", "8c", 0.25, 0.25, 0.25], ["Np", "4a", 0, 0, 0], ["Cm", "4b", 0.5, 0.5, 0.5], ["O", "24e", 0.2407, 0, 0]]}}, "values": {"formation_energy_eV_per_atom": -3.378, "energy_above_hull_meV_per_atom": 0, "band_gap_eV": 1.56, "gap_is_direct": false, "least_direct_gap_eV": 1.69, "density_g_per_cm3": 8.37, "volume_Å3_per_atom": 16.96, "magnetic_order": "ferromagnetic", "kind_of_order_is_decided_in_this_method": true, "net_moment_μB_per_formula_unit": 9.0, "band_gap_with_spin_orbit_eV": 1.26, "dimensions_of_bonding": 3, "is_polar": false, "nearest_neighbours_Å": {"Np–O": 2.15, "Cm–O": 2.32, "Ba–O": 2.69}, "neighbours": {"Ba": "11 O (5 at 2.69 to 2.80 and 6 at 3.15 to 3.44 Å) [1 more O at 3.58 Å]", "Np": "6 O (2 at 2.15 and 4 at 2.16 Å) [NpO₆ octahedron]", "Cm": "6 O (4 at 2.32 and 2 at 2.34 Å) [CmO₆ octahedron]", "O1": "1 Np at 2.15 Å, 1 Cm at 2.34 Å and 3 Ba (1 at 2.69 and 2 at 3.15 Å)", "O2": "1 Np at 2.16 Å, 1 Cm at 2.32 Å and 4 Ba (2 at 2.79 to 2.80 and 2 at 3.43 to 3.44 Å)"}, "shortest_distances_of_other_pairs_Å": {"Ba–Np": 3.77, "Ba–Cm": 3.77}, "lowest_mixture_of_other_formulas": [{"formula": "Ba3NpO6", "space_group": "P2_1/c", "share_of_atoms": 0.5, "formation_energy_eV_per_atom": -3.19, "structure_is_from": "our own calculations"}, {"formula": "BaNpO3", "space_group": "Pnma", "share_of_atoms": 0.25, "formation_energy_eV_per_atom": -3.444, "structure_is_by_analogy": true}, {"formula": "Cm2O3", "space_group": "Ia-3", "share_of_atoms": 0.25, "formation_energy_eV_per_atom": -3.588, "structure_is_by_analogy": true}], "energy_above_that_mixture_meV_per_atom": -25}, "notes_on_the_results": {"notes": ["The crystal's relaxation began in space group Fm-3m with 10 atoms in the primitive cell, and didn't keep that symmetry.", "Through its 11 O, Ba shares faces with 4 Ba, 3 Np and 3 Cm, edges with 2 Ba, 1 Np and 1 Cm, and corners with 10 Ba. Through its 6 O, Np shares faces with 6 Ba, edges with 2 Ba, and corners with 6 Cm. Through its 6 O, Cm shares faces with 6 Ba, edges with 2 Ba, and corners with 6 Np.", "The formation energy is relative to bcc Ba, Np's fitted energy, antiferromagnetic distorted double hcp Cm and O₂'s fitted energy.", "Another structure of this formula, one built by analogy with a form of Ba₂SmUO₆, in space group Fm-3m, lies 43 meV per atom above the crystal.", "Neptunium and curium have no stable isotopes, so this crystal is radioactive.", "Occupations of the f shells' natural orbitals, out of 1 for each spin, with U = 1 eV on Np: Np, majority 1.00, 0.99, 0.31, 0.30, 0.19, 0.10 × 2 and minority 0.17 × 2, 0.16, 0.08 × 2, 0.05, 0.00. These 5f orbitals are found without spin–orbit coupling, which would mix them, so the real states are combinations of them.", "The electrons with a U may settle in several states, and this is the lowest that a search found in this cell. The orbitals with a U have less symmetry than the starting structure, and the atoms were free to follow. An order of f orbitals can distort a crystal far more here than it really does.", "The band gap is indirect, from the zone-boundary point k = (0.5, 0.5, −0.5) to the zone-boundary point k = (0.5, 0.5, 0). Both edges of the gap belong to the majority spin. The least direct gap within one spin lies at the zone-boundary point k = (0, 0, 0.5). Here k is in the reciprocal axes of the conventional cell."]}, "run_times": {"relaxation_and_ground_state": ["r²SCAN+U single point, 24 runs (spin-polarised): from 16 s (10 atoms, 50 k-points, light settings) to 85 s (20 atoms, 32 k-points, light settings) on 4 vCPUs (Intel Xeon), summing to 17 min.", "r²SCAN+U single point, 20 runs (spin-polarised): from 21 s (20 atoms, 24 k-points, light settings) to 8.2 min (40 atoms, 72 k-points) on 16 vCPUs (Intel Xeon), summing to 41 min.", "r²SCAN+U search for the lowest filling of the orbitals, 3 runs (10 atoms, 16 k-points, spin-polarised, light settings): 66 s to 1.9 min each on 4 vCPUs (Intel Xeon), summing to 4.5 min.", "r²SCAN+U search for the lowest filling of the orbitals (40 atoms, 9 k-points, spin-polarised, light settings): 36 s on 16 vCPUs (Intel Xeon).", "r²SCAN+U relaxation, 3 runs (10 atoms, 4×4×4 k-mesh, spin-polarised): from 1.7 min (5 steps) to 3.5 min (9 steps) on 4 vCPUs (Intel Xeon), summing to 8.1 min.", "r²SCAN+U relaxation, 9 runs (spin-polarised): from 30 s (10 atoms, 6×6×6 k-mesh, 2 steps) to 52 min (40 atoms, 15 k-points, 31 steps) on 16 vCPUs (Intel Xeon), summing to 95 min.", "r²SCAN+U single point with band energies, 2 runs (10 atoms, 6×6×6 k-mesh, spin-polarised): 42 s (bands at 58 k-points) and 49 s (bands at 116 k-points) on 16 vCPUs (Intel Xeon).", "r²SCAN+U single point with band energies (10 atoms, 48 k-points, bands at 15 k-points, spin-polarised): 35 s on 4 vCPUs (Intel Xeon).", "r²SCAN+U+SOC single point with band energies, 2 runs (10 atoms, 48 k-points): 87 s (bands at 15 k-points) and 4.4 min (with a search for the band edges over many further k-points) on 16 vCPUs (Intel Xeon).", "Together these used 40 vCPU-hours."]}}